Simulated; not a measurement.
{"formula": "Rb2KPbBr6", "space_group": "P2_1/c", "property": "relaxed structure and formation energy", "method": {"name": "r²SCAN+rVV10", "program": "dft"}, "notes": ["A learned potential took the relaxation's first steps, and DFT finished it. No distortion of lower symmetry was looked for, except any that an order of spins or orbitals brings, so the crystal may be unstable against one.", "The values with spin–orbit coupling rest on a further run, with no atom moved and the spins started along c. All the others leave it out. In our tests on four compounds of Pb, formation energies lay 0.12 eV per atom below measured enthalpies on average without the coupling, and 0.03 below with it.", "The hull is built from a list of measured and predicted phases of these elements, in the same method. Most of those were relaxed by a learned potential and then loosely by DFT, which in a few left the potential's cell as it was.", "Without spin–orbit coupling, which lowers free atoms of Tl, Pb, Bi and Po, the cohesive energy is too high.", "A label such as Br1 counts that element's sites, in the structure's order.", "The formation energy is relative to bcc Rb, bcc K, fcc Pb and solid Br₂.", "Our list of phases has no other structure of this formula, so none was compared.", "Its gap is called direct or indirect in the zone of the magnetic cell, which is twice as large as the crystal's primitive cell and folds its bands.", "r²SCAN+rVV10 can choose the wrong magnetic order, or give one to a crystal that really has none."], "caution": "Some of these results are doubtful; see the notes after them.", "structure": {"cell": {"a": 7.637, "b": 8.545, "c": 13.589, "beta": 123.34}, "sites": [["Rb", "4e", 0.2116, 0.0948, 0.7523], ["K", "2a", 0, 0, 0], ["Pb", "2d", 0.5, 0, 0.5], ["Br", "4e", 0.1353, 0.1705, 0.4473], ["Br", "4e", 0.2798, 0.7067, 0.4412], ["Br", "4e", 0.3827, 0.0349, 0.2629]], "relaxed_in": "r²SCAN+rVV10", "before_relaxation": {"source": "a calculated one from the Alexandria database", "space_group": "P2_1/c", "cell": {"a": 8.127, "b": 8.622, "c": 14.103, "beta": 124.47}, "sites": [["Rb", "4e", 0.2184, 0.0758, 0.7465], ["K", "2a", 0, 0, 0], ["Pb", "2d", 0.5, 0, 0.5], ["Br", "4e", 0.1577, 0.1838, 0.4466], ["Br", "4e", 0.2579, 0.7188, 0.4338], ["Br", "4e", 0.3846, 0.0446, 0.2658]]}}, "values": {"formation_energy_eV_per_atom": -1.479, "energy_above_hull_meV_per_atom": 58, "cohesive_energy_eV_per_atom": 2.94, "band_gap_eV": 0.29, "gap_is_direct": false, "least_direct_gap_eV": 0.3, "density_g_per_cm3": 4.02, "volume_Å3_per_atom": 37.04, "magnetic_order": "antiferromagnetic", "kind_of_order_is_decided_in_this_method": false, "net_moment_μB_per_formula_unit": 0.0, "formation_energy_with_spin_orbit_eV_per_atom": -1.454, "band_gap_with_spin_orbit_eV": 0.28, "dimensions_of_bonding": 3, "is_polar": false, "nearest_neighbours_Å": {"Pb–Br": 2.85, "K–Br": 3.15, "Rb–Br": 3.4}, "neighbours": {"Rb": "8 Br at 3.40 to 3.95 Å [1 more Br at 4.57 Å]", "K": "6 Br (2 at 3.15, 2 at 3.19 and 2 at 3.21 Å) [KBr₆ octahedron, angles 85 to 95°]", "Pb": "6 Br (2 at 2.85, 2 at 2.86 and 2 at 2.88 Å) [PbBr₆ octahedron]", "Br1": "1 Pb at 2.86 Å, 1 K at 3.21 Å and 3 Rb (1 at 3.41, 1 at 3.62 and 1 at 3.91 Å)", "Br2": "1 Pb at 2.88 Å, 1 K at 3.19 Å and 3 Rb (1 at 3.47, 1 at 3.61 and 1 at 3.95 Å)", "Br3": "1 Pb at 2.85 Å, 1 K at 3.15 Å and 2 Rb at 3.40 Å"}, "lowest_mixture_of_other_formulas": [{"formula": "Rb4PbBr6", "space_group": "R-3c", "share_of_atoms": 0.314, "formation_energy_eV_per_atom": -1.75, "structure_is_from": "the Materials Project"}, {"formula": "RbPb2Br5", "space_group": "I4/mcm", "share_of_atoms": 0.286, "formation_energy_eV_per_atom": -1.324, "structure_is_from": "the Materials Project"}, {"formula": "KBr", "space_group": "Fm-3m", "share_of_atoms": 0.2, "formation_energy_eV_per_atom": -1.979, "structure_is_from": "the Materials Project"}, {"formula": "RbBr3", "space_group": "Pnma", "share_of_atoms": 0.2, "formation_energy_eV_per_atom": -1.063, "structure_is_by_analogy": true}], "energy_above_that_mixture_meV_per_atom": 58}, "notes_on_the_results": {"notes": ["The magnetic order is undecided, since the lowest states are too close to rank with confidence. The spins lie 7.6 Å or more apart and hardly couple, so they would be paramagnetic at all but the lowest temperatures.", "The gap depends on the order: in r²SCAN+rVV10 and on the same k-points, another state, with a net moment of 1.0 μB per formula unit, has a gap that is 0.18 eV narrower.", "Spin–orbit coupling changes the gap by at most a third, and on average narrows the direct gaps by under a third of the least one, so the bands are taken not to be inverted by it. Its band edges weren't searched for again with spin–orbit coupling, so its gap with that may be too wide.", "In r²SCAN+rVV10, a gap as narrow as this crystal's is often half the real one, or less.", "By the formula's charges, its Pb has a partly filled s shell, so in the real crystal those ions may split into two valences, and have no moments. In our tests the lowest forms of BaBiO₃, SrBiO₃ and BiO₂ had two Bi sites and no moments."], "on_the_method": {"known_error": "On compounds with a large volume per atom in our tests, it missed measured formation enthalpies by 0.06 eV per atom and volumes by 1.7% on average. Its competing phases and elements may have used any of our builds. Put on one zero, their energies agreed within 0.13 meV per atom in nine of ten, but about one magnetic run in fifty ended in another state."}}, "run_times": {"relaxation_and_ground_state": ["The learned potential PET-MAD, first guess at the structure, which DFT may not use (20 atoms): 13 s on 4 vCPUs (AMD EPYC).", "r²SCAN+rVV10 single point, 11 runs: from 3 s (20 atoms, 24 k-points, light settings) to 25 s (40 atoms, 12 k-points, spin-polarised, light settings) on 16 vCPUs, summing to 2.3 min.", "r²SCAN+rVV10 relaxation, 4 runs (spin-polarised): from 28 s (20 atoms, 60 k-points, 2 steps) to 90 s (20 atoms, 64 k-points, 2 steps) on 16 vCPUs (Intel Xeon), summing to 4.5 min.", "r²SCAN+rVV10 single point with band energies, 4 runs (40 atoms, spin-polarised): from 49 s (12 k-points, bands at 9 k-points) to 3.8 min (32 k-points, bands at 51 k-points) on 16 vCPUs, summing to 7.8 min.", "r²SCAN+rVV10+SOC single point with band energies (40 atoms, 12 k-points, bands at 9 k-points): 64 s on 16 vCPUs (AMD EPYC).", "Together these used 4.2 vCPU-hours."]}}